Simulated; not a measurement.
{"formula": "Be2Ge2AsP3", "space_group": "C2", "property": "Seebeck coefficient against doping and temperature", "of": {"carriers": "electrons"}, "method": {"name": "Boltzmann equation at a constant relaxation time, on HSE06's bands with spin–orbit coupling, as our own script fitted them to its levels and r²SCAN's", "program": "The DFT code and BoltzTraP2 26.3.1", "known_error": "In our tests on 16 doped crystals with gaps under 1 eV in r²SCAN, it missed 66 measured coefficients by 20 μV/K in the median, and nine in ten by under 70."}, "notes": ["BoltzTraP2 interpolated the bands from 613 k-points that symmetry leaves distinct, and misses further points near the edges by about 1 meV.", "Each mass is that of one parabolic band with as many electrons and the same conductivity or Seebeck coefficient.", "The values without an axis are for grains of all orientations side by side. In so low a symmetry the axes are the conductivity's principal ones, which are found anew at each doping and temperature.", "While one sign of carrier conducts, the coefficient depends on how the relaxation time changes with energy, and not on its length. The second set of values has scattering in proportion to the density of states, which in doped crystals missed measurements by more, nearly always falling short, and sometimes had the wrong sign.", "Doping only moves the Fermi level in the static crystal's bands, which is crude at 10²¹ per cm³. Phonon drag and polarons are left out, and whether the crystal can be so doped or so heated isn't calculated."], "values": {"net_doping_per_cm3": [1e+18, 1e+19, 1e+20, 1e+21], "seebeck_coefficient_microvolt_per_K": {"300 K": [-435, -245, -97, -37], "600 K": [-547, -352, -177, -74], "900 K": [-621, -424, -240, -110]}, "seebeck_coefficient_with_scattering_by_density_of_states_microvolt_per_K": {"300 K": [-370, -184, -51, -13], "600 K": [-471, -276, -107, -28], "900 K": [-533, -337, -156, -47]}, "seebeck_coefficient_by_axis_microvolt_per_K": {"best conducting": {"300 K": [-432, -240, -94, -36], "600 K": [-543, -347, -174, -72], "900 K": [-616, -420, -236, -107]}, "second": {"300 K": [-438, -246, -96, -35], "600 K": [-546, -351, -175, -72], "900 K": [-618, -422, -237, -107]}, "third": {"300 K": [-439, -253, -104, -41], "600 K": [-560, -364, -188, -81], "900 K": [-636, -440, -254, -117]}}, "conductivity_over_relaxation_time_1e18_per_ohm_m_s": {"300 K": [0.065, 0.64, 6.0, 51], "600 K": [0.06, 0.6, 5.7, 51], "900 K": [0.057, 0.57, 5.5, 50]}, "conductivity_over_relaxation_time_by_axis_1e18_per_ohm_m_s": {"best conducting": {"300 K": [0.084, 0.83, 7.3, 60], "600 K": [0.075, 0.74, 7.0, 60], "900 K": [0.069, 0.69, 6.7, 59]}, "second": {"300 K": [0.078, 0.77, 7.2, 58], "600 K": [0.072, 0.72, 6.8, 58], "900 K": [0.067, 0.67, 6.5, 57]}, "third": {"300 K": [0.034, 0.33, 3.4, 35], "600 K": [0.034, 0.34, 3.4, 35], "900 K": [0.034, 0.34, 3.4, 35]}}, "undoped_seebeck_coefficient_microvolt_per_K": {"900 K": 82}, "undoped_seebeck_coefficient_with_scattering_by_density_of_states_microvolt_per_K": {"900 K": 12}, "undoped_seebeck_coefficient_by_axis_microvolt_per_K": {"best conducting": {"900 K": 113}, "second": {"900 K": 2}, "third": {"900 K": 156}}, "undoped_conductivity_over_relaxation_time_1e18_per_ohm_m_s": {"900 K": 0.00095}, "undoped_conductivity_over_relaxation_time_by_axis_1e18_per_ohm_m_s": {"best conducting": {"900 K": 0.0012}, "second": {"900 K": 0.001}, "third": {"900 K": 0.00065}}, "undoped_carriers_of_each_sign_per_cm3": {"900 K": 7800000000000000.0}, "fermi_level_above_the_conduction_band_bottom_eV": {"300 K": [-0.06, 0.0, 0.11, 0.38], "600 K": [-0.19, -0.07, 0.08, 0.37], "900 K": [-0.34, -0.16, 0.04, 0.35]}, "conductivity_mass_in_electron_masses": {"300 K": [0.43, 0.44, 0.47, 0.55], "600 K": [0.47, 0.47, 0.49, 0.55], "900 K": [0.5, 0.5, 0.51, 0.56]}, "seebeck_mass_in_electron_masses": {"300 K": [0.64, 0.65, 0.75, 1.2], "600 K": [0.76, 0.77, 0.85, 1.3], "900 K": [0.9, 0.91, 0.97, 1.3]}, "highest_power_factor_over_relaxation_time_1e10_W_per_m_K2_s": {"300 K": 7.1, "600 K": 28, "900 K": 60}, "doping_at_that_power_factor_per_cm3": {"300 K": 7e+20, "600 K": 1e+21, "900 K": 1e+21}, "seebeck_coefficient_at_that_power_factor_microvolt_per_K": {"300 K": -44, "600 K": -74, "900 K": -110}, "with_a_coefficient_of_at_least_100_microvolt_per_K": {"highest_power_factor_over_relaxation_time_1e10_W_per_m_K2_s": {"300 K": 5.6, "600 K": 25}, "doping_at_that_power_factor_per_cm3": {"300 K": 8e+19, "600 K": 5e+20}, "seebeck_coefficient_at_that_power_factor_microvolt_per_K": {"300 K": -106, "600 K": -100}}, "gap_of_these_bands_eV": 1.44}, "structure": {"cell": {"a": 11.739, "b": 5.235, "c": 5.241, "beta": 116.47}, "sites": [["Be", "4c", 0.1283, 0, 0.87], ["Ge", "4c", 0.1265, 0.513, 0.3815], ["As", "2a", 0, 0.2265, 0], ["P", "2b", 0, 0.7838, 0.5], ["P", "4c", 0.2499, 0.2571, 0.7739]], "relaxed_in": "r²SCAN", "starting_structure": "a calculated one from the Open Quantum Materials Database"}, "ground_state": {"method": "r²SCAN", "program": "dft", "energy_above_hull_meV_per_atom": 4, "magnetic_order": "none"}, "notes_on_the_results": {"notes": ["The bands are r²SCAN's, corrected by a fit to HSE06's own levels at 58 k-points. Near the edges the fit misses a point that is left out of it by about 3 meV, on average.", "The bands have a gap of 1.44 eV, against a gap of 0.99 eV in r²SCAN with spin–orbit coupling.", "Within 0.3 eV of their bottom, the conduction bands have minima at a point near k = (0.9, 0, 0) (2 valleys), at the zone-boundary point k = (1, 0, 0) (one valley, 0.06 eV higher) and at the zone-boundary point k = (1, 0, 0) (one valley, 0.27 eV higher). Here k is in the reciprocal axes of the conventional cell. Valleys with a barrier of under 15 meV between them count as one.", "The undoped values hang on the gap, and the coefficient above all on the assumption that electrons and holes have the same relaxation time. At 900 K they hold only for a perfect crystal, since a real one's defects can outnumber so few carriers. At 300 and 600 K the gap is too wide for the sums to give them.", "The highest power factor is sought among the dopings of 10¹⁷ to 10²¹ per cm³ that give the coefficient the carriers' own sign, and leave the Fermi level within 0.5 eV of the gap. At 600 and 900 K it is still rising at one of those limits. At 300 and 600 K its coefficient is under 100 μV/K in size, so the carriers' own conduction of heat would leave a poor thermoelectric.", "The remaining notes are on the crystal's structure and ground state.", "At its size, the gap in r²SCAN is typically 20 to 40% too narrow, by our tests, and can be under half the real one."]}, "run_times": {"this_property": ["r²SCAN+SOC single point with band energies, 8 runs (8 atoms, 72 k-points): from 8 s (bands at 18 k-points) to 28 s (bands at 130 k-points) on 16 vCPUs (AMD EPYC), summing to 2.5 min.", "Gaussian-process model of a hybrid's correction to the bands, 3 runs: 2 to 3 s each on 4 vCPUs (AMD EPYC), summing to 8 s.", "HSE06+SOC single point with band energies, 2 runs (8 atoms, 50 k-points, light settings): 1.8 min (bands at 18 k-points) and 2.1 min (bands at 22 k-points) on 16 vCPUs (AMD EPYC).", "BoltzTraP2, band interpolation and Boltzmann transport (8 atoms, 14 bands, 613 irreducible k-points): 45 s on 4 vCPUs (AMD EPYC).", "BoltzTraP2, band interpolation and search for valleys (8 atoms, 14 bands, 613 irreducible k-points): 45 s on 4 vCPUs (AMD EPYC).", "Together these used 1.8 vCPU-hours."]}}